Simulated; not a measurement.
{"formula": "Rb2Cu2ThTe4", "space_group": "C2/m", "property": "relaxed structure and formation energy", "method": {"name": "r²SCAN+rVV10", "program": "our DFT code"}, "notes": ["A learned potential took the relaxation's first steps, and DFT finished it. No distortion of lower symmetry was looked for, except any that an order of spins or orbitals brings, so the crystal may be unstable against one.", "The values with spin–orbit coupling rest on a further run, with no atom moved. All the others leave it out. In our tests on ThN and ThTe, the coupling raised the formation energy by 0.01 eV per atom in our DFT code, but by 0.06 and 0.03 in VASP.", "The hull is built from a list of measured and predicted phases of these elements, in the same method. Most of those were relaxed by a learned potential and then loosely by DFT, which in a few left the potential's cell as it was.", "In our tests the cohesive energies of 22 transition metals missed by 0.4 eV per atom on average, and a compound carries its elements' errors in proportion.", "In our tests the cohesive energies of Th to Cm missed by up to 1 eV per atom.", "A label such as Te1 counts that element's sites, in the structure's order.", "The formation energy is relative to bcc Rb, fcc Cu, fcc Th and trigonal Te.", "Our list of phases has no other structure of this formula, so none was compared.", "Thorium has no stable isotope, so this crystal is radioactive.", "r²SCAN+rVV10 puts Cu's and Ag's filled d levels too high, so such a compound's gap is typically 0.6 to 1.1 eV too narrow, and can close."], "caution": "Some of these results are doubtful; see the notes after them.", "structure": {"cell": {"a": 16.077, "b": 4.415, "c": 8.565, "beta": 109.03}, "sites": [["Rb", "4i", 0.1383, 0, 0.5613], ["Cu", "4i", 0.3244, 0, 0.0113], ["Th", "2a", 0, 0, 0], ["Te", "4i", 0.2029, 0, 0.1708], ["Te", "4i", 0.4788, 0, 0.2436]], "relaxed_in": "r²SCAN+rVV10", "before_relaxation": {"source": "a calculated one from the Alexandria database", "space_group": "C2/m", "cell": {"a": 16.253, "b": 4.478, "c": 8.677, "beta": 108.65}, "sites": [["Rb", "4i", 0.1395, 0, 0.5675], ["Cu", "4i", 0.3294, 0, 0.0132], ["Th", "2a", 0, 0, 0], ["Te", "4i", 0.2015, 0, 0.165], ["Te", "4i", 0.482, 0, 0.2428]]}}, "values": {"formation_energy_eV_per_atom": -1.011, "energy_above_hull_meV_per_atom": 2, "cohesive_energy_eV_per_atom": 3.93, "band_gap_eV": 0.62, "gap_is_direct": true, "least_direct_gap_eV": 0.62, "density_g_per_cm3": 6.01, "volume_Å3_per_atom": 31.93, "magnetic_order": "none", "formation_energy_with_spin_orbit_eV_per_atom": -1.005, "band_gap_with_spin_orbit_eV": 0.56, "least_direct_gap_with_spin_orbit_eV": 0.56, "dimensions_of_bonding": 3, "is_polar": false, "nearest_neighbours_Å": {"Cu–Te": 2.63, "Th–Te": 3.11, "Rb–Te": 3.58}, "neighbours": {"Rb": "7 Te at 3.58 to 3.81 Å", "Cu": "4 Te (1 at 2.63, 2 at 2.66 and 1 at 2.73 Å), 2 Cu at 3.21 Å and 2 Th at 3.61 Å [CuTe₄ tetrahedron, angles 106 to 112°]", "Th": "6 Te (2 at 3.11 and 4 at 3.13 Å) and 4 Cu at 3.61 Å [ThTe₆ octahedron]", "Te1": "3 Cu (2 at 2.66 and 1 at 2.73 Å), 1 Th at 3.11 Å and 3 Rb (2 at 3.58 and 1 at 3.81 Å)", "Te2": "1 Cu at 2.63 Å, 2 Th at 3.13 Å and 4 Rb (2 at 3.64 and 2 at 3.78 Å)"}, "lowest_mixture_of_other_formulas": [{"formula": "Rb2ThTe3", "space_group": "C2/m", "share_of_atoms": 0.333, "formation_energy_eV_per_atom": -1.46, "structure_is_by_analogy": true}, {"formula": "RbCuThTe3", "space_group": "Cmcm", "share_of_atoms": 0.333, "formation_energy_eV_per_atom": -1.161, "structure_is_from": "OQMD"}, {"formula": "RbCu2Te2", "space_group": "I4/mmm", "share_of_atoms": 0.278, "formation_energy_eV_per_atom": -0.502, "structure_is_from": "OQMD"}, {"formula": "Cu", "share_of_atoms": 0.056}], "energy_above_that_mixture_meV_per_atom": 2}, "notes_on_the_results": {"notes": ["With a gap as narrow as this crystal's, r²SCAN+rVV10 can put the wrong valley lowest, as it does in Ge.", "Through its 4 Te, Cu shares edges with 2 Cu and 2 Th, and corners with 2 Cu (Cu–Te–Cu 112°) and 1 Th. Through its 6 Te, Th shares edges with 4 Cu and 2 Th, and corners with 2 Cu. That count leaves out Rb.", "No moments survive from a start with parallel spins.", "The band gap is direct, at Γ."], "on_the_method": {"known_error": "On compounds with a large volume per atom in our tests, it missed measured formation enthalpies by 0.06 eV per atom and volumes by 1.7% on average. Its competing phases and elements may have used any of our builds. Put on one zero, their energies agreed within 0.13 meV per atom in nine of ten, but about one magnetic run in fifty ended in another state."}}, "run_times": {"relaxation_and_ground_state": ["The learned potential PET-MAD, first guess at the structure, which DFT may not use (9 atoms): 12 s on 4 vCPUs (AMD EPYC).", "Our DFT code, r²SCAN+rVV10 single point, 3 runs (9 atoms): from 20 s (48 k-points) to 30 s (144 k-points) on 4 vCPUs (Intel Xeon), summing to 75 s.", "Our DFT code, r²SCAN+rVV10 single point (9 atoms, 192 k-points): 9 s on 16 vCPUs (AMD EPYC).", "Our DFT code, r²SCAN+rVV10 relaxation (9 atoms, 80 k-points, 6 steps): 13 s on 16 vCPUs (AMD EPYC).", "Our DFT code, r²SCAN+rVV10 single point with band energies (9 atoms, 80 k-points, bands at 141 k-points): 14 s on 16 vCPUs (AMD EPYC).", "Our DFT code, r²SCAN+rVV10 single point with band energies (9 atoms, 80 k-points, bands at 11 k-points): 20 s on 4 vCPUs (Intel Xeon).", "Our DFT code, r²SCAN+rVV10+SOC single point with band energies (9 atoms, 48 k-points, bands at 11 k-points): 10 s on 16 vCPUs (AMD EPYC).", "Together these used 19 vCPU-minutes."]}}